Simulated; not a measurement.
{"formula": "Pt2VS6", "space_group": "P-1", "property": "band gap", "method": {"name": "HSE06, without phonons or spin–orbit coupling, but for the values that name the coupling", "program": "dft", "known_error": "In our tests on 44 magnetic insulators of 3d metals, HSE06 missed the measured gap, mostly an edge of absorption, by 0.7 eV on average, and was usually too wide."}, "notes": ["The least direct gap is taken within one spin.", "HSE06's band edges were sought on its k-mesh, at points where the ground state's bands lie at or near their edges, and where its own levels pointed to a narrower gap. So a place that symmetry doesn't fix is usually taken from those bands, and is only rough.", "HSE06 can open a false gap in a magnetic chalcogenide, pnictide or intermetallic compound of V, Cr, Fe, Co or Ni that is really a metal, or make a real gap far too wide: in one of our tests three times the measured one.", "That is with the moments along c, and is only an estimate, since a magnet's band edges may be other states in the two methods.", "Coordinates of k are in the reciprocal axes of the conventional cell.", "The remaining notes are on the crystal's structure and ground state.", "r²SCAN+rVV10 can choose the wrong magnetic order, or give one to a crystal that really has none."], "caution": "The crystal's structure or ground state is in some doubt; see the notes after the results.", "values": {"band_gap_eV": 0.92, "gap_type": "indirect", "valence_top_at": "near k = (0, 0.04, −0.33)", "conduction_bottom_at": "zone-boundary point k = (0.5, 0, 0)", "least_direct_gap_eV": 0.98, "least_direct_gap_at": "near k = (0, 0, 0.33)", "band_gap_with_spin_orbit_eV": 0.92}, "structure": {"cell": {"a": 6.012, "b": 6.947, "c": 9.004, "alpha": 99.2, "beta": 95.52, "gamma": 107.79}, "sites": [["Pt", "2i", 0.0014, 0.4131, 0.1765], ["Pt", "2i", 0.0034, 0.0903, 0.8325], ["V", "2i", 0.0227, 0.2635, 0.4747], ["S", "2i", 0.2181, 0.698, 0.0751], ["S", "2i", 0.2261, 0.0307, 0.4123], ["S", "2i", 0.2271, 0.2035, 0.0816], ["S", "2i", 0.2275, 0.3757, 0.7375], ["S", "2i", 0.2429, 0.889, 0.7509], ["S", "2i", 0.2497, 0.5586, 0.4216]], "relaxed_in": "r²SCAN+rVV10", "starting_structure": "a calculated one from the Alexandria database"}, "ground_state": {"method": "r²SCAN+rVV10", "program": "dft", "energy_above_hull_meV_per_atom": 61, "band_gap_eV": 0.06, "band_gap_with_spin_orbit_eV": 0.06, "magnetic_order": "ferromagnetic", "kind_of_order_is_decided_in_this_method": false}, "notes_on_the_results": {"notes": ["Both edges belong to the majority spin.", "Spin–orbit coupling doesn't change the gap in r²SCAN+rVV10 on this structure, and so is taken not to change HSE06's.", "The coupling changes the ground state's gap by at most a third, and on average narrows its direct gaps by under a third of the least one, so the bands are taken not to be inverted by it.", "The remaining notes are on the crystal's structure and ground state.", "The crystal's relaxation began in space group C2/m with 9 atoms in the primitive cell, and didn't keep that symmetry.", "The magnetic order is undecided, since the lowest states are too close to rank with confidence.", "Calculated moments can open a gap as narrow as this crystal's in one that is really a metal, as r²SCAN's do in TaSe₂, though a real gap may also be wider."]}, "run_times": {"this_property": ["HSE06 single point with band energies, 5 runs (18 atoms, 24 k-points, spin-polarised): from 76 s (bands at 15 k-points) to 91 s (bands at 7 k-points) on 16 vCPUs (AMD EPYC), summing to 7.0 min.", "PBEsol+U single point, 6 runs (18 atoms, 8 k-points, spin-polarised): 10 to 15 s each on 4 vCPUs (AMD EPYC), summing to 77 s.", "PBEsol+U search for the lowest filling of the orbitals (18 atoms, 8 k-points, spin-polarised, light settings): 90 s on 4 vCPUs (AMD EPYC).", "Together these used 2.0 vCPU-hours."]}}